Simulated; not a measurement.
{"material": "amorphous Ge₁₄Te₃₆S₂₅Se₂₅", "nominal_atomic_percent": {"Ge": 14.0, "S": 25.0, "Se": 25.0, "Te": 36.0}, "how_its_cells_were_made": "A learned potential (a NEP) cooled 6 melts of about 100 atoms (starting temperature 1200 K) at 0.7 K/ps, under 0.3 GPa, and another, PET-MAD, annealed them. VASP, in r²SCAN+rVV10 without spin, then relaxed each glass's atoms and volume at 0 K. The melts were cooled under a load, which was chosen to bring six trial glasses near their measured densities. So fast a quench leaves more disorder than a real glass has, and the composition may really crystallise or unmix.", "cell": "Number 6 of 6. One cell's values scatter about the glass's.", "atoms_in_the_cell": {"Ge": 14, "S": 25, "Se": 25, "Te": 36}, "structure": {"method": "A learned potential's quench, last relaxed in r²SCAN+rVV10 by our DFT code.", "cubic_cell_side_angstrom": 14.611, "positions_angstrom": {"Ge": [[13.26, 9.92, 5.98], [12.71, 2.91, 0.42], [10.59, 5.26, 1.84], [11.68, 3.97, 7.67], [9.03, 13.84, 11.65], [10.24, 0.9, 7.04], [0.64, 12.07, 5.59], [8.75, 7.01, 11.45], [0.65, 12.35, 2.2], [14.25, 14.44, 0.34], [10.8, 4.86, 13.05], [10.99, 0.26, 13.55], [10.34, 7.98, 14.3], [9.7, 10.38, 11.9]], "S": [[1.39, 0.38, 11.12], [8.32, 7.38, 13.6], [5.88, 4.63, 11.64], [10.22, 7.5, 1.87], [13.31, 13.44, 2.1], [1.62, 13.39, 0.43], [6.9, 13.95, 11.0], [1.25, 5.79, 14.09], [6.89, 9.66, 10.28], [9.68, 2.97, 7.79], [1.91, 12.95, 3.96], [9.52, 4.91, 11.21], [10.15, 1.18, 11.68], [13.08, 11.97, 5.06], [9.89, 4.78, 3.87], [13.28, 10.41, 11.47], [12.78, 4.7, 1.74], [9.45, 4.33, 0.17], [12.43, 3.33, 12.85], [0.14, 2.02, 0.58], [0.04, 8.94, 12.2], [2.77, 6.27, 7.73], [0.92, 9.92, 6.09], [9.34, 13.37, 13.82], [12.28, 9.79, 7.93]], "Se": [[10.43, 1.17, 4.7], [6.91, 9.94, 1.51], [0.76, 9.99, 1.95], [4.61, 7.81, 14.08], [12.0, 14.5, 8.22], [12.86, 3.31, 9.6], [1.22, 8.19, 10.56], [10.32, 12.19, 10.49], [1.1, 6.17, 3.52], [10.28, 8.54, 10.52], [12.68, 3.36, 5.6], [7.32, 10.42, 12.3], [13.12, 14.02, 12.92], [1.0, 13.46, 7.46], [5.08, 2.09, 4.09], [10.68, 10.3, 14.11], [11.1, 1.29, 1.06], [12.75, 8.11, 4.54], [6.57, 7.43, 10.53], [8.56, 14.04, 7.82], [6.29, 4.48, 8.05], [6.67, 2.26, 14.44], [11.31, 6.31, 7.66], [12.1, 6.8, 13.29], [6.1, 11.56, 7.19]], "Te": [[3.02, 1.94, 7.82], [0.33, 4.58, 8.88], [6.64, 1.05, 7.25], [4.72, 8.64, 4.35], [3.67, 5.3, 10.94], [6.38, 2.8, 10.0], [9.36, 9.08, 5.09], [4.07, 10.07, 6.58], [1.12, 2.17, 4.41], [7.86, 3.44, 3.6], [4.63, 13.76, 7.04], [3.14, 2.91, 2.66], [7.84, 10.93, 3.71], [5.16, 4.33, 0.44], [7.77, 14.36, 2.1], [13.98, 0.75, 6.74], [2.92, 6.64, 1.02], [9.67, 13.4, 3.89], [4.58, 0.96, 13.75], [3.75, 10.19, 13.81], [3.74, 11.96, 9.55], [0.49, 4.78, 5.41], [14.09, 11.36, 9.44], [1.54, 12.57, 11.22], [2.15, 3.96, 12.77], [3.99, 4.56, 6.81], [5.76, 13.22, 13.04], [12.99, 9.16, 2.21], [3.57, 9.36, 10.76], [6.34, 6.62, 5.61], [7.84, 8.32, 7.24], [6.43, 5.63, 2.62], [4.54, 10.87, 1.93], [13.66, 7.09, 8.44], [5.33, 14.22, 3.23], [3.61, 1.38, 10.54]]}}, "density": {"method": "The volume that VASP's r²SCAN+rVV10 gave after the learned potential's quench.", "known_error": "It was about 4% under the measured density in 32 chalcogenide glasses and films.", "g_per_cm3": 4.46}, "thermal_conductivity": {"method": "Calculated by the harmonic theory of Allen and Feldman, in r²SCAN+rVV10 without spin, by our plane-wave PAW DFT code. That relaxed the cell's atoms again at its volume, to 0.003 eV/Å, and found its force constants by perturbation theory, at 300 eV and Γ. They were interpolated to 4×4×4 wavevectors, with the long-ranged forces of the Born charges. A mode's diffusivity sums its couplings to the others by the heat flux, and we gave that sum's delta function a Gaussian's standard deviation of 0.38 meV, which is four spacings of the lower half of the modes. The modes have Bose–Einstein statistics, and the structure is frozen at every temperature. Anharmonicity, the long free paths of sound waves, any electrons' heat and a film's interfaces are left out.", "known_error": "It usually reads low, and it failed its check on changes. For about 35 chalcogenide glasses and films at room temperature, it gave a median of about 0.75 of the measured value, and 0.6 to 1.15 for eight in ten. Most bulk selenides read about 0.7, as did Ge₂Sb₂Te₅, the best-measured film, while one laboratory's films and two Te-rich glasses mostly read high. It followed the changes among bulk Ge–Ga–Se glasses, but among like tellurides it did worse than assuming none. Other temperatures are unchecked, and many such glasses soften or crystallise below 600 K.", "at_300_k_w_per_m_k": 0.132, "along_x_y_and_z_at_300_k_w_per_m_k": [0.113, 0.163, 0.12], "by_temperature_w_per_m_k": {"100 K": 0.122, "150 K": 0.127, "200 K": 0.13, "250 K": 0.131, "300 K": 0.132, "400 K": 0.133, "500 K": 0.133, "600 K": 0.133}}, "dielectric_response": {"method": "Perturbation theory in r²SCAN+rVV10 by our DFT code, on one shifted k-point, with the ions' part from the harmonic modes at Γ. One soft mode can dominate that part in a cell.", "known_error": "These weren't checked against measurements, and defect levels in a quenched cell's gap can inflate them. In 99 chalcogenide cells the electronic constant was a median 6% above that of a method in VASP, and the static one 9%. In this cell, the program warned that the k-points may be too few for this response.", "electronic_dielectric_constant": 10.0, "static_dielectric_constant": 19.2, "mean_born_charges_e": {"Ge": 2.59, "S": -1.42, "Se": -1.07, "Te": 0.72}}, "run_times": ["r²SCAN+rVV10 relaxation, perturbation theory with a field and Allen–Feldman sums in our DFT code (100 atoms): 1,432 s on 16 vCPUs (AMD EPYC)."]}